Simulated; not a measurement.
{"formula": "PuI2Cl6", "space_group": "C2/c", "property": "magnetic ordering temperature, exchange couplings and magnons", "method": {"name": "r²SCAN+rVV10 fit to collinear orders' energies, with a classical Monte Carlo", "program": "The DFT code and UppASD 6.0.2", "known_error": "Our tests had too few crystals with such spins to give its error."}, "notes": ["These values belong to the calculated collinear order, which may well not be the real one, and another order would have others.", "The couplings are from the energies of collinear orders, with the relaxed crystal held. 10 runs were made, in cells of up to 36 atoms. The k-meshes have 36 to 75 points.", "The Curie–Weiss temperature is much rougher than an ordering temperature, and can have the wrong sign where couplings compete.", "With the same couplings, quantum spins S would have mean-field and Curie–Weiss temperatures (S + 1)/S times as large as these classical ones.", "The remaining notes are on the crystal's structure and ground state.", "A partly filled 5f shell has several states in r²SCAN, and a calculation can end in one that is up to 0.1 eV per atom above the lowest, with another gap and another ranking of the magnetic orders.", "r²SCAN puts the filled 5f levels of plutonium too high and the empty ones too low, so the real gap may be much wider than r²SCAN's, as it was by 1.5 to 2 eV in our tests of three dioxides.", "r²SCAN+rVV10 can choose the wrong magnetic order, or give one to a crystal that really has none."], "caution": "The crystal's structure or ground state is in some doubt; see the notes after the results.", "values": {"curie_temperature_K": null}, "structure": {"cell": {"a": 14.333, "b": 12.103, "c": 7.688, "beta": 113.37}, "sites": [["Pu", "4e", 0, 0.0776, 0.25], ["I", "8f", 0.1386, 0.4981, 0.4836], ["Cl", "8f", 0.1019, 0.0737, 0.63], ["Cl", "8f", 0.1185, 0.2195, 0.223], ["Cl", "8f", 0.1367, 0.3606, 0.7355]], "relaxed_in": "r²SCAN+rVV10", "starting_structure": "a calculated one from the Alexandria database"}, "ground_state": {"method": "r²SCAN+rVV10", "program": "dft", "energy_above_hull_meV_per_atom": 82, "magnetic_order": "ferromagnetic", "kind_of_order_is_decided_in_this_method": false}, "notes_on_the_results": {"notes": ["Because of the f moments of Pu, none of the figures below is given as a value.", "They are fitted to E = −Σ J e·e over pairs of unit vectors, so a positive J favours parallel spins. There are 3 couplings, out to 7.9 Å, which take in those of longer bonds. Of the couplings, 2 are too small to tell from none, and taken as none. The fit misses the energies by 0.04 meV per spin, where those energies span 4.8 meV per spin. The spins are Pu 4.0 μB, by the orders' net moments. In this method it is a metal, whose couplings can reach much further than these cells show, so the fit is rougher than an insulator's. Spin–orbit coupling is left out, and the functional describes the f moments of Pu badly, so what follows may be far from the truth.", "The chief couplings in meV, each with the first atom's number of such neighbours: Pu–Pu +2.38 (2 at 4.28 Å).", "All of one atom's couplings add up to: Pu +4.76 meV.", "In the model this order is stable against every small turn, so no spiral, canting or other order lies lower.", "In a classical Monte Carlo (UppASD) it orders at 0.56 K, against 18 K in mean field. Its couplings of over a twentieth of the strongest join the spins only into chains. The Monte Carlo's figure then rests on what little holds the order together, and on the shape of the sample that was simulated, so it isn't given as a value. Whether and where the real crystal orders would also depend on quantum fluctuations and on the anisotropy, which is left out. The Curie–Weiss temperature is +18 K.", "Magnons, by UppASD's linear spin-wave theory without anisotropy: their band is 4.7 meV wide, and some spins twist almost freely, at least in one direction, so no stiffness is given for the long waves. The higher magnons would be broadened by the electrons' spin flips.", "The remaining notes are on the crystal's structure and ground state.", "The crystal's relaxation moved far from the starting structure.", "The ground state's moments on plutonium are the spins alone, without the orbital moments that spin–orbit coupling brings. The real moments on plutonium, and their order, may be quite different, or they may vanish.", "The magnetic order is undecided, since the lowest states are too close to rank with confidence."]}, "run_times": {"this_property": ["r²SCAN+rVV10 single point, 10 runs (spin-polarised): from 61 s (18 atoms, 75 k-points) to 10 min (36 atoms, 40 k-points) on 16 vCPUs, summing to 50 min.", "UppASD, classical Heisenberg Monte Carlo temperature scan with the model's ground state and spin waves (2 spins and 2 couplings per cell, supercells of some thousands of spins): 17 s on 16 vCPUs (Intel Xeon).", "Together these used 13 vCPU-hours."]}}